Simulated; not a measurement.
{"step": "AlH(CH3)2Cl* + NiCl* → Al(CH3)2Cl* + NiHCl*", "face": "NiAl(110)", "about": "Part of a network of reactions for the thermal atomic layer deposition of NiAl on itself. The slab was cut from the crystal at rev-vdW-DF2's lattice (a = 2.881 Å), and is 6.2 Å thick, with its lowest 50% of atoms held and Al and Ni outermost. In rev-vdW-DF2 it had the lowest surface energy of 8 endings of 5 low-index faces that aren't polar, each in its smallest cell, at chemical potentials midway between those of the film's equilibria with its two neighbouring solids. In rev-vdW-DF2's tests of this slab with Cl, CO and an adatom, a finer k-mesh than the energies' moved an energy of adsorption by up to 0.02 eV (1.2%), a wider cell (where the site was the same) by 0.01 eV (1.1%), and more held layers by 0.04 eV (2.9%), where the percentages are of those energies' mean size.", "method": "Plane-wave PAW DFT in our DFT code. rev-vdW-DF2 made the structures and vibrations, from starts that learned potentials proposed, and r²SCAN+rVV10, optB88-vdW and RPBE are single points on those structures. optB88-vdW is close kin to rev-vdW-DF2, so their agreement shows little, and RPBE has no dispersion, so it binds large fragments too weakly. A star marks what is adsorbed. Each fragment is alone in its cell on a clean face, where a film that grows is crowded and rough. Energies are electronic, with no zero-point energy unless they say so. The slab is Al32Ni32, with its lowest 32 atoms held, in a cell of 0.94 nm² by 25 Å, with a dipole correction. Its k-mesh is 2×2 shifted for structures and 3×3 for energies, which are extrapolated from a Gaussian smearing of 0.2 eV. Each energy had a search for lower electronic states. rev-vdW-DF2's also tested for a magnet, and the other methods have spin only where it found one. Wavenumbers are with the slab held still, so by the reduced mass the stretch of a bond to one of its atoms is too low, by up to about half where that atom is much the lighter. Reactants and products are each at their lowest found, and apart, from runs that aren't among those timed here. For a metal complex that any cycle doses, a whole silane, H2, O2, O3 and N2O, that is only among the forms in which it lands from the gas. Atoms count as bonded within 1.22 times the sum of their covalent radii plus 0.1 Å, and hollows of different stacking aren't told apart.", "search": "The learned potential PET-MAD began 36 scans and 80 guesses with the bonds half made, and refined the lowest, which it also tried at 24 other places. Another learned potential climbed from 32 copies of the lowest tops. DFT tried 2 of the lowest paths, and a lower one may exist. Moves between sites and conformers are taken to be faster than the step. One calculator jumped between all these structures, which is the likely cause of any warning on its trajectory's energy.", "known_errors": ["Against 15 barriers of small molecules on Ru, Rh, Ir and NiAl, derived from measurements (three are those of functionals that match molecular beams, one of them RPBE), the mean absolute error was 0.41 eV (46% of the mean size) in rev-vdW-DF2, 0.50 (55%) in r²SCAN+rVV10, 0.35 (39%) in optB88-vdW and 0.16 (18%) in RPBE. On average rev-vdW-DF2 put the 7 from the gas 0.56 eV (77%) too low, the 5 splittings on the surface 0.29 eV (31%) too low and the 3 recombinations 0.28 eV (22%) too high. In rev-vdW-DF2, 29 differences between them of over 0.2 eV (0.87 on average) were 58% off, and 86% had the right sign. So rev-vdW-DF2 missed our pass mark (0.2 eV and 25%, with differences under 50% off and 85% right in sign). RPBE met it. Trends between faces are barely tested. No measured case had a halogen, a precursor or a large ligand, or was on Mo or a silicide.", "In all 26 whole reactions that were checked against tabulated enthalpies (of metal halides, carbonyls and RuO₄), all four methods put the way from the gaseous precursor to the film too far uphill, by a mean 1.6 to 1.9 eV a molecule (47% to 57% of the mean size). Their spread doesn't show this error, and how it's shared among the steps is unknown.", "A random 162 steps were searched again on PET-MAD alone, about three times as hard and from another seed. In rev-vdW-DF2 its top was over 0.1 eV lower (about 14% of a typical barrier) in 24, and that much higher in 11. Only 10 of the lower ones were converged saddles that lead to the products, and those were at most 0.5 eV lower.", "As a test of the program alone, VASP made r²SCAN+rVV10 single points on the same structures for 1099 steps of smaller fragments without spin. Its barriers differed from our DFT code's by a mean 0.004 eV (0.6% of their mean size), and by at most 0.03."], "outcome": "On the lowest proposed path DFT couldn't converge this step's saddle, so the barrier is only an estimate, which may be too high or too low. The top is no stationary point: DFT relaxed it with its reacting coordinates held where PET-MAD's path was highest, and with springs on any other bond within the adsorbate that was about to part. ", "reaction_energy_eV": {"rev-vdW-DF2": -0.82, "r²SCAN+rVV10": -1.02, "optB88-vdW": -0.68, "RPBE": -0.61, "range": "0.41 eV, 52% of their mean size (0.34 eV without RPBE)", "signs": "agree"}, "in_rev-vdW-DF2": {"apart": {"AlH(CH3)2Cl*": "Cl to 1 Al; H to 1 Al", "NiCl*": "Ni to 2 Al and 2 Ni; Cl to 1 Al", "Al(CH3)2Cl*": "Al to 1 Al and 1 Ni; Cl to 1 Al", "NiHCl*": "Ni to 2 Al and 2 Ni; Cl to 1 Ni; H to 1 Ni"}, "at_the_top": {"bonds_to_the_slab_Å": {"Al1–Al(s)": [2.88], "H11–Al(s)": [1.74], "H11–Ni(s)": [1.78], "Ni12–Ni(s)": [2.32, 2.45], "Ni12–Al(s)": [2.42, 2.49], "Cl13–Al(s)": [2.31]}, "own_bonds_Å": {"Al1–C2": 1.97, "Al1–C6": 1.98, "Al1–Cl10": 2.27, "Cl10–Ni12": 2.27, "Ni12–Cl13": 2.35}, "bader_charge_e": -1.61, "bader_charges_e": {"Al1": 2.16, "C2": -0.71, "C6": -0.69, "Cl10": -0.72, "Ni12": -0.26, "Cl13": -0.7}, "work_function_eV": {"clean": 4.89, "with_it": 5.25}, "d_band_centre_of_the_bonded_atoms_when_clean_eV": -1.53, "largest_move_of_a_slab_atom_Å": 0.39, "wavenumbers_cm-1": "205i 24 46 51 60 104 118 125 138 145 146 156 160 187 192 204 247 273 333 539 551 600 631 646 671 719 1146 1156 1345 1378 1387 1390 1399 2896 2911 2974 2984 3016 3021"}}, "notes": ["In r²SCAN+rVV10 the top lies below the reactants or the products, so the barrier is only the rise to the higher of those."], "run_times": ["a search for a fragment's poses with the learned potential PET-MAD (75 atoms): 469 s on 16 vCPUs (AMD EPYC).", "a search for a step's saddles with the learned potential PET-MAD (77 atoms): 3,137 s on 16 vCPUs (AMD EPYC).", "rev-vdW-DF2 search for a saddle and its ends in our DFT code, with the learned potential PET-MAD choosing the steps, 2 runs (77 atoms): 532 to 829 s each on 16 vCPUs (AMD EPYC).", "rev-vdW-DF2 relaxation of a slab in our DFT code (64 atoms): 23 s on 16 vCPUs (AMD EPYC).", "rev-vdW-DF2 single point on a slab in our DFT code, with a search for lower electronic states, 3 runs (64 to 77 atoms): 12 to 265 s each on 16 vCPUs (AMD EPYC).", "r²SCAN+rVV10 single point on a slab in our DFT code, with a search for lower electronic states, 2 runs (64 to 77 atoms): 68 to 155 s each on 16 vCPUs (AMD EPYC).", "optB88-vdW single point on a slab in our DFT code, with a search for lower electronic states, 2 runs (64 to 77 atoms): 25 to 58 s each on 16 vCPUs (AMD EPYC, Intel Xeon).", "RPBE single point on a slab in our DFT code, with a search for lower electronic states, 2 runs (64 to 77 atoms): 17 to 38 s each on 16 vCPUs (AMD EPYC).", "searches for saddles and their ends with a learned potential, and not DFT (77 atoms): 29 s on one shared H100.", "rev-vdW-DF2 force constants of an adsorbate by finite differences in our DFT code, 3 runs (77 atoms): 289 to 532 s each on 16 vCPUs (AMD EPYC)."]}